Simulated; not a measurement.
{"formula": "Sr2RhSbO6", "space_group": "P2_1/c", "property": "point defect", "of": {"defect": "La on Sr's site"}, "method": {"name": "DD-RSH-CAM supercell at one k-point, with the atoms held where r²SCAN left them after a search in PBEsol, and corrected for its size", "program": "VASP 6.6.1, with our DFT code for the band gap and the permittivities, and pydefect 0.10.1 for the correction", "known_error": "Seventeen donors' levels were 0.19 eV from measured ones on average, but the six deeper than 0.1 eV were 0.4 off and the worst 1.7."}, "notes": ["Charges from +1 to −1 were calculated, in a supercell of 80 atoms whose images lie 11.2 Å apart. There, at one mean-value k-point, away from Γ, VASP relaxed ten defect structures with PBEsol, and then, with r²SCAN, the best at each charge that the defect held. A relaxation stops, often at its first step in the second functional, once it is predicted to gain under 4 meV more in the first or 8 meV in the second, and that gain is counted. One that runs out of steps may have up to 50 meV left. The size correction (after Kumagai and Oba) uses a static permittivity of 14.4 to 15.7 by axis.", "Only the nearest neighbours are listed, so longer bonds may be left out.", "A shallow level's depth isn't the hybrid's own, since the model takes its mass and permittivity from the study in r²SCAN."], "caution": "Some of these results are doubtful; see the notes after them.", "values": {"host_band_gap_eV": 2.99, "stable_charges": [1, 0], "transition_levels": [{"charges": "+1/0", "above_valence_band_eV": 2.89, "below_conduction_band_eV": 0.1, "kind": "shallow donor"}]}, "structure": {"cell": {"a": 5.649, "b": 5.61, "c": 9.743, "beta": 125.35}, "sites": [["Sr", "4e", 0.2438, 0.0292, 0.7491], ["Rh", "2a", 0, 0, 0], ["Sb", "2d", 0.5, 0, 0.5], ["O", "4e", 0.1867, 0.2125, 0.464], ["O", "4e", 0.253, 0.7211, 0.464], ["O", "4e", 0.3238, 0.0086, 0.255]], "relaxed_in": "r²SCAN", "starting_structure": "a calculated one from the Alexandria database"}, "ground_state": {"method": "r²SCAN", "program": "our DFT code", "energy_above_hull_meV_per_atom": 19, "magnetic_order": "none"}, "notes_on_the_results": {"notes": ["VASP then ran DD-RSH-CAM on two of the defect's structures and on the perfect cell, with the atoms held. Those are the states that were stable in r²SCAN or might become so, with any other spin that lay lowest in PBEsol but that neither of the two could hold, and the hybrid hasn't tested any other charge. The valence-band top is the perfect cell's highest level, moved by r²SCAN's step from its k-point to the true top, and the gap of 3.0 eV is DD-RSH-CAM's by our DFT code. These values leave out spin–orbit coupling, which narrows the ground state's gap by 0.04 eV. DD-RSH-CAM's share of exact exchange falls from 100% at short range to 16% at long range, which is the inverse of the crystal's electronic permittivity, and is half way between at 0.3 Å. Where a band edge is made of d levels whose shell isn't full, DD-RSH-CAM's gap can be far too wide: by 1 to 3 eV in the monoxides from MnO to NiO (Liu et al., 2020, J. Phys.: Condens. Matter 32, 015502). In our tests it is 0.7 eV too wide in TiO₂, whose shell is empty, and in LiCoO₂, whose cobalt has no moment, it is 6.5 eV where HSE06 gives 4.2.", "As the Fermi level rises through the gap, the defect's charge goes from +1 to 0. (+1/0) is shallow: no deeper state of its electron was found, and a hydrogen-like model with a calculated band mass of 1.7 free-electron masses binds it by roughly 0.099 eV. No negative state was found to be stable in the gap.", "Counting from the valence-band top, the study from r²SCAN's energies, in HSE06's gap of 2.0 eV, has (+1/0) shallow, about 0.099 eV from the conduction-band bottom by a hydrogen-like model.", "At a charge of +1, it has 9 O at 2.44 to 2.93 Å, where Sr had 9 O at 2.47 to 3.05 Å.", "In DD-RSH-CAM some of the charge is in a band at a charge of 0, so that state is left out.", "Where La has a partly filled d or f shell, its levels are less sure, since its structures and spins come from semilocal functionals, and a hybrid too can misplace such a shell. This method can miss carriers that trap themselves on low-spin Co in its oxides, so it may miss one on Rh here, and a shallow level may in truth be deep. At a charge of −1 the extra electrons spread widely from each of the search's usual starting structures that settled in PBEsol, whose conduction band lies too low. So four distorted starting structures were relaxed again at a k-point where that band lies 0.19 eV higher. None gave a settled structure with those electrons localised in the gap. A DX centre isn't ruled out.", "These further numbers aren't settled. A state at a charge of 0 isn't counted, since some of the charge is in a band. If it is counted, then by DD-RSH-CAM's own states, at +1 and 0, (+1/0) lies 0.23 eV below the conduction-band bottom. The energy of so spread an electron depends on the cell. At its one k-point, the perfect crystal's lowest empty level lies 0.28 eV above the conduction-band bottom, and the electron gains up to 0.28 eV by exchange with itself.", "The remaining notes are on the crystal's structure and ground state.", "In our tests on compounds of Rh, Ir, Pd, Pt or Au with oxygen or a halogen, so narrow a gap in r²SCAN was typically 45 to 65% narrower than HSE06's, which may itself be too wide."]}, "run_times": {"this_property": ["Our DFT code, r²SCAN DFPT permittivity and Born charges with their ground state (20 atoms, 96 k-points, further k-points of its own for the field's response): 43 s on 16 vCPUs (AMD EPYC).", "Our DFT code, RPA@r²SCAN dielectric matrix at one q-point with its ground state (20 atoms, 2 k-points, 1,050 empty bands, 150 eV screening cutoff): 29 s on 16 vCPUs (Intel Xeon).", "Our DFT code, DD-RSH-CAM single point (20 atoms, 75 k-points): 2.9 min on 16 vCPUs (Intel Xeon).", "Our DFT code, DD-RSH-CAM's screened stand-in single point with band energies (20 atoms, 75 k-points, bands at 1 k-point): 4.2 min on 16 vCPUs (Intel Xeon).", "Our DFT code, r²SCAN single point (20 atoms, 36 k-points): 11 s on 4 vCPUs (Intel Xeon).", "Our DFT code, HSE06 single point with band energies (20 atoms, 75 k-points, bands at 1 k-point): 3.1 min on 16 vCPUs (Intel Xeon).", "Our DFT code, r²SCAN single point with band energies (20 atoms, 80 k-points, bands at 4 k-points): 16 s on 4 vCPUs (Intel Xeon).", "Our DFT code, r²SCAN DFPT Γ-point phonons, permittivity and Born charges with their ground state (20 atoms, 96 k-points, further k-points of its own for the field's response): 2.6 min on 16 vCPUs (Intel Xeon).", "pydefect, finite-size charge corrections, 10 runs: 2 to 3 s each on 4 vCPUs, summing to 28 s.", "Its runs, timed or not, include those on the perfect crystal, and the semilocal search for the defect's structures."]}}